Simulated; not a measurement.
{"formula": "Y3CuGeSe7", "space_group": "P6_3", "property": "point defect", "of": {"defect": "Cu on Y's site"}, "method": {"name": "DD-RSH-CAM supercell at one k-point, with the atoms held where r²SCAN left them after a search in PBEsol, and corrected for its size", "program": "VASP 6.6.1, with our DFT code for the band gap and the permittivities, and pydefect 0.10.1 for the correction"}, "notes": ["Charges from 0 to −4 were calculated, in a supercell of 48 atoms whose images lie 10.3 Å apart. There, at one mean-value k-point, away from Γ, VASP relaxed 22 defect structures with PBEsol, and then, with r²SCAN, the best at each charge that the defect held. A relaxation stops, often at its first step in the second functional, once it is predicted to gain under 4 meV more in the first or 8 meV in the second, and that gain is counted. One that runs out of steps may have up to 50 meV left. The size correction (after Kumagai and Oba) uses a static permittivity of 16.2 to 16.9 by axis.", "VASP then ran DD-RSH-CAM on five of the defect's structures and on the perfect cell, with the atoms held. Those are the states that were stable in r²SCAN or might become so, with any other spin that lay lowest in PBEsol but that neither of the two could hold, and the hybrid hasn't tested any other charge. The valence-band top is the perfect cell's highest level, moved by r²SCAN's step from its k-point to the true top, and the gap of 2.3 eV is DD-RSH-CAM's by our DFT code. DD-RSH-CAM's share of exact exchange falls from 100% at short range to 12% at long range, which is the inverse of the crystal's electronic permittivity, and is half way between at 0.4 Å. In our tests DD-RSH-CAM gives Cu₂O its measured gap, but makes those of CuCl, CuBr and CuI 0.5 to 0.8 eV too wide.", "Where Cu has a partly filled d or f shell, its levels are less sure, since its structures and spins come from semilocal functionals, and a hybrid too can misplace such a shell.", "Only the nearest neighbours are listed, so longer bonds may be left out.", "The remaining notes are on the crystal's structure and ground state.", "r²SCAN puts Cu's and Ag's filled d levels too high, so such a compound's gap is typically 0.6 to 1.1 eV too narrow, and can close."], "caution": "Some of these results are doubtful; see the notes after them.", "values": {"host_band_gap_eV": 2.32, "stable_charges": [0, -1, -2], "further_charges_may_be_stable": true, "transition_levels": [{"charges": "0/-1", "above_valence_band_eV": null, "below_conduction_band_eV": null}, {"charges": "-1/-2", "above_valence_band_eV": 1.61, "below_conduction_band_eV": 0.71}]}, "structure": {"cell": {"a": 10.267, "c": 6.18}, "sites": [["Y", "6c", 0.1406, 0.3573, 0], ["Cu", "2a", 0, 0, 0.4282], ["Ge", "2b", "1/3", "2/3", 0.5832], ["Se", "2b", "1/3", "2/3", 0.2038], ["Se", "6c", 0.0938, 0.5724, 0.7456], ["Se", "6c", 0.1064, 0.2615, 0.4491]], "relaxed_in": "r²SCAN", "starting_structure": "a calculated one from the Materials Project"}, "ground_state": {"method": "r²SCAN", "program": "our DFT code", "energy_above_hull_meV_per_atom": 9, "magnetic_order": "none"}, "notes_on_the_results": {"notes": ["As the Fermi level rises through the gap, the defect's charge goes from 0 to −1, then −2. (0/−1) isn't settled: at a charge of 0, a further hole may well be held like the one before it, but this method can't show by how much. (−1/−2) lies 1.61 eV above the valence-band top and 0.71 eV below the conduction-band bottom. It isn't known whether the defect can turn positive.", "Counting from the valence-band top, the study from r²SCAN's energies, in HSE06's gap of 2.1 eV, has (0/−1) unsettled at 0.38 eV; (−1/−2) at 1.10 eV. That puts (−1/−2) 0.96 eV below HSE06's conduction-band bottom. That study's energy at a charge of −1 isn't plain r²SCAN's, whose self-interaction tends to spread a carrier. The trapped hole's energy is taken from its orbital, as calculated in the same structure without that carrier.", "At a charge of −2, it has 4 Se at 2.38 to 3.03 Å and 1 Cu at 2.41 Å, where Y had 7 Se at 2.85 to 3.22 Å and 1 Cu at 3.23 Å (of which 4 Se are now 3.53 to 4.59 Å away), and lies 1.6 Å off the site. At a charge of −1, with one unpaired electron and 80% of the atoms' spin on one Cu, it has 5 Se at 2.52 to 2.80 Å, where Y had 7 Se at 2.85 to 3.22 Å and 1 Cu at 3.23 Å (of which 1 Cu is now 3.71 Å away and 3 Se are now 3.92 to 4.18 Å away), and lies 1.4 Å off the site.", "With self-interaction taken out, the study in r²SCAN traps a hole 1.10 eV from the valence-band top, at a charge of −1. Methods can differ by half an eV or more on such a carrier, even on one structure.", "These further numbers aren't settled. By DD-RSH-CAM's own states, at 0, −1, −2 and −4, (0/−1) lies 0.37 eV inside the valence band."], "on_the_method": {"known_error": "This sort of defect wasn't checked systematically, but donors' levels deeper than 0.1 eV were 0.4 eV from measured ones on average, and anion vacancies' 0.2 eV."}}, "run_times": {"this_property": ["Our DFT code, r²SCAN DFPT permittivity and Born charges with their ground state (24 atoms, 45 k-points, further k-points of its own for the field's response): 85 s on 16 vCPUs (AMD EPYC).", "Our DFT code, RPA@r²SCAN dielectric matrix at one q-point with its ground state (24 atoms, 2 k-points, 2,353 empty bands, 100 eV screening cutoff): 2.2 min on 16 vCPUs (AMD EPYC).", "Our DFT code, DD-RSH-CAM single point (24 atoms, 45 k-points): 4.0 min on 32 vCPUs (AMD EPYC).", "Our DFT code, DD-RSH-CAM's screened stand-in single point with band energies (24 atoms, 45 k-points, bands at 2 k-points): 5.5 min on 32 vCPUs (AMD EPYC).", "Our DFT code, r²SCAN single point (24 atoms, 36 k-points): 33 s on 4 vCPUs (AMD EPYC).", "Our DFT code, HSE06 single point with band energies (24 atoms, 45 k-points, bands at 2 k-points): 3.8 min on 32 vCPUs (AMD EPYC).", "Our DFT code, r²SCAN single point with band energies (24 atoms, 45 k-points, bands at 4 k-points): 33 s on 4 vCPUs (AMD EPYC).", "Our DFT code, r²SCAN DFPT Γ-point phonons, permittivity and Born charges with their ground state (24 atoms, 45 k-points, further k-points of its own for the field's response): 3.3 min on 16 vCPUs (AMD EPYC).", "pydefect, finite-size charge corrections, 35 runs: 2 to 3 s each on 4 vCPUs, summing to 75 s.", "Its runs, timed or not, include those on the perfect crystal, and the semilocal search for the defect's structures."]}}